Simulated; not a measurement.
{"formula": "Ca2Cu4AlGe3", "space_group": "P-4m2", "property": "plasma frequency and Fermi velocity", "method": {"name": "r²SCAN", "program": "The DFT code and BoltzTraP2 26.3.1", "known_error": "In our tests on 28 metals, its plasma frequencies missed the measured ones by 13% in the median and were mostly too high, most of all in the magnets Fe and FeSn, at 1.7 and 2.6 times the measured."}, "notes": ["BoltzTraP2 interpolated the bands from 765 irreducible k-points. The sums over the Fermi surface are at 300 K, without spin–orbit coupling. The plasma frequency is Drude's, unscreened. All electrons are taken to have one mean free path λ, which isn't calculated. Correlations that make electrons heavier are left out."], "structure": {"cell": {"a": 4.062, "c": 10.364}, "sites": [["Ca", "2g", 0, 0.5, 0.2417], ["Cu", "1a", 0, 0, 0], ["Cu", "1b", 0.5, 0.5, 0], ["Cu", "2g", 0, 0.5, 0.637], ["Al", "1c", 0.5, 0.5, 0.5], ["Ge", "1d", 0, 0, 0.5], ["Ge", "2g", 0, 0.5, 0.8693]], "relaxed_in": "r²SCAN", "starting_structure": "a calculated one from the Alexandria database"}, "values": {"plasma_frequency_eV": 5.59, "rms_fermi_velocity_1e5_m_per_s": 7.6, "resistivity_times_mean_free_path_1e-16_ohm_m2": 12.2, "lowest_plasma_frequency_eV": 5.26, "highest_plasma_frequency_eV": 5.75, "resistivity_times_mean_free_path_along_best_axis_1e-16_ohm_m2": 11.1, "resistivity_times_mean_free_path_along_worst_axis_1e-16_ohm_m2": 15.0}, "ground_state": {"method": "r²SCAN", "program": "dft", "energy_above_hull_meV_per_atom": 43, "magnetic_order": "none"}, "notes_on_the_results": {"notes": ["The plasma frequency is 5.75 eV in the ab plane and 5.26 along c, with a root mean square of 5.59. On their own k-mesh, these sums have 0.35 states per eV and atom at the Fermi level.", "The resistivity times λ is 11.1 × 10⁻¹⁶ Ω m² in the ab plane and 15.0 along c, with a harmonic mean of 12.2."]}, "run_times": {"this_property": ["r²SCAN single point with band energies (10 atoms, 256 k-points, bands at 56 k-points): 55 s on 4 vCPUs (Intel Xeon).", "r²SCAN single point with band energies, 6 runs (10 atoms, 256 k-points): from 17 s (bands at 320 k-points) to 50 s (bands at 765 k-points) on 16 vCPUs, summing to 3.5 min.", "BoltzTraP2, band interpolation and Boltzmann transport, 4 runs (10 atoms, 6 bands): from 6 s (56 irreducible k-points) to 10 s (765 irreducible k-points) on 4 vCPUs (Intel Xeon), summing to 31 s.", "Together these used 62 vCPU-minutes."]}}